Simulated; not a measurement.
{"formula": "YB2C", "space_group": "Pbam", "property": "Seebeck coefficient against doping and temperature", "of": {"carriers": "holes"}, "method": {"name": "Boltzmann equation at a constant relaxation time, on HSE06's bands with spin–orbit coupling, as our own script fitted them to its levels and r²SCAN's", "program": "The DFT code and BoltzTraP2 26.3.1", "known_error": "In our tests on five undoped semimetals at 300 K, it had the wrong sign in two, and missed the measured coefficients by 8 to 79 μV/K, while it gave another, Fe₂VAl, a false gap of about 1 eV. In later tests with the DFT code on ScAs and WSi₂, whose bands overlap by over 1 eV, it had the right signs, and missed their small coefficients by up to 7 μV/K. Our only test on a doped crystal whose bands overlap by over 0.1 eV in r²SCAN was Cu₃SbSe₄, which is really a semiconductor, and there it missed measured coefficients by up to 370 μV/K."}, "notes": ["Each mass is that of one parabolic band with as many holes and the same conductivity or Seebeck coefficient. Those are of the holes alone, and count the undoped crystal's own among them.", "The values without an axis are for grains of all orientations side by side.", "While one sign of carrier conducts, the coefficient depends on how the relaxation time changes with energy, and not on its length. The second set of values has scattering in proportion to the density of states, which in doped crystals missed measurements by more, nearly always falling short, and sometimes had the wrong sign. Among undoped semimetals it had the measured sign in CoSi, NbP, NbAs, TaAs and ScAs, but on r²SCAN's bands not in Fe₂VAl.", "Doping only moves the Fermi level in the static crystal's bands, which is crude at 10²¹ per cm³. Phonon drag and polarons are left out, and whether the crystal can be so doped or so heated isn't calculated."], "caution": "Some of these results are doubtful; see the notes after them.", "structure": {"cell": {"a": 6.728, "b": 6.84, "c": 3.74}, "sites": [["Y", "4g", 0.1877, 0.1931, 0], ["B", "4h", 0.0971, 0.9056, 0.5], ["B", "4h", 0.152, 0.4672, 0.5], ["C", "4h", 0.0418, 0.6773, 0.5]], "relaxed_in": "r²SCAN", "starting_structure": "a calculated one from the Materials Cloud three-dimensional crystals database, as copied in the data set Massive Atomic Diversity"}, "values": {"seebeck_coefficient_microvolt_per_K": null}, "ground_state": {"method": "r²SCAN", "program": "dft", "energy_above_hull_meV_per_atom": 0, "magnetic_order": "none"}, "notes_on_the_results": {"notes": ["The interpolation misses further points by about 21 meV, which is more than our check allows. So the figures are only a guide, and aren't counted as this crystal's values.", "The bands are r²SCAN's, corrected by a fit to HSE06's own levels at 54 k-points. Near the edges the fit misses a point that is left out of it by about 7 meV, on average.", "The bands have an overlap of 1.58 eV, against an overlap of 1.36 eV in r²SCAN with spin–orbit coupling. A narrow gap or an overlap can change much with the method, and these results with it.", "Within 0.3 eV of their top, the valence bands have maxima at a point near k = (0.45, 0.3, 0) (4 valleys), at a point near k = (0.38, 0, 0) (2 valleys, 0.05 eV lower) and at a point near k = (0.4, 0, 0.14) (4 valleys, 0.28 eV lower). Here k is in the reciprocal axes of the conventional cell. Valleys with a barrier of under 15 meV between them count as one.", "BoltzTraP2 interpolated the bands from 813 k-points that symmetry leaves distinct, and misses further points in and around the overlap by about 21 meV.", "If the real crystal has a gap, even HSE06 may leave it too narrow or closed, since the structure was relaxed without one, which can move the bonds that set it.", "The undoped crystal's own electrons and holes change the coefficient by 10 μV/K or more up to 10²¹ per cm³ at 300 K, up to 10²¹ at 600 K and up to 10²¹ at 900 K, and the second set's often at heavier doping and lower temperature too. Those values hang on the overlap, and on giving electrons and holes the same relaxation time.", "The undoped values hang on the overlap, and the coefficient above all on the assumption that electrons and holes have the same relaxation time.", "The highest power factor is sought among the dopings of 10¹⁷ to 10²¹ per cm³ that give the coefficient the carriers' own sign, and leave the Fermi level within 0.5 eV of the overlap. At 300 K it is still rising at one of those limits. At 300, 600 and 900 K its coefficient is under 100 μV/K in size, so the carriers' own conduction of heat would leave a poor thermoelectric."]}, "run_times": {"this_property": ["r²SCAN+SOC single point with band energies, 11 runs (16 atoms, 300 k-points): from 14 s (bands at 15 k-points) to 36 s (bands at 135 k-points) on 16 vCPUs (AMD EPYC), summing to 5.0 min.", "Gaussian-process model of a hybrid's correction to the bands, 4 runs: 1 s each on 4 vCPUs (Intel Xeon), summing to 4 s.", "HSE06+SOC single point with band energies, 3 runs (16 atoms, 45 k-points, light settings): from 71 s (bands at 12 k-points) to 80 s (bands at 18 k-points) on 16 vCPUs (AMD EPYC), summing to 3.7 min.", "BoltzTraP2, band interpolation and Boltzmann transport (16 atoms, 11 bands, 813 irreducible k-points): 25 s on 4 vCPUs (Intel Xeon).", "BoltzTraP2, band interpolation and search for valleys (16 atoms, 11 bands, 813 irreducible k-points): 20 s on 4 vCPUs (Intel Xeon).", "Together these used 2.4 vCPU-hours."]}}